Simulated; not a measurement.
{"formula": "Ti5In", "space_group": "P-62m", "property": "Bader charges", "method": {"name": "r²SCAN, with Bader's analysis of the density", "program": "our DFT code", "known_error": "In our tests on over 100 crystals, our DFT code's and VASP's mean charges of an element differed by 0.01 e in the median, and by about 0.3 e at most, in perchlorates, where our DFT code's match a calculation with all the electrons."}, "notes": ["Sites are numbered by element in the order of the structure's list, and are given only where an element's atoms differ by 0.05 e or more.", "A Bader charge is not an oxidation state: in a salt it's usually smaller, and in an alloy it also counts how the atoms share the space.", "Our own script averages the atoms' charges, and gives any maximum of the density on a bond between two like atoms of a non-metal or metalloid to those atoms.", "Electrons between the atoms, as in an electride, count as an atom's unless the density has a maximum there."], "caution": "The crystal's structure or ground state is in some doubt; see the notes after the results.", "structure": {"cell": {"a": 5.105, "c": 4.766}, "sites": [["Ti", "2c", "1/3", "2/3", 0], ["Ti", "3g", 0.3293, 0, 0.5], ["In", "1a", 0, 0, 0]], "relaxed_in": "r²SCAN", "starting_structure": "a calculated one from the Open Quantum Materials Database"}, "values": {"mean_charges_e": {"Ti": 0.28, "In": -1.41}, "charges_of_unlike_sites_e": {"Ti1": 0.34, "Ti2": 0.24}, "mean_basin_volumes_Å3": {"Ti": 16.4, "In": 25.5}}, "ground_state": {"method": "r²SCAN", "program": "our DFT code", "energy_above_hull_meV_per_atom": 53, "magnetic_order": "ferrimagnetic", "kind_of_order_is_decided_in_this_method": false}, "notes_on_the_results": {"notes": ["The remaining notes are on the crystal's structure and ground state.", "Another structure of this formula, one from Alexandria in space group Cmmm, lies 46 meV per atom below the crystal.", "The magnetic order is undecided, since the lowest states are too close to rank with confidence. DFT often gives a metal weak moments that the real one lacks, so this one's may not be real."]}, "run_times": {"this_property": ["Our DFT code, r²SCAN single point with Bader charges (6 atoms, 1,100 k-points, spin-polarised): 47 s on 16 vCPUs (AMD EPYC)."]}}